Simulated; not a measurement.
{"formula": "Ni5AuGa4", "space_group": "P4/mmm", "property": "plasma frequency and Fermi velocity", "method": {"name": "r²SCAN", "program": "The DFT code and BoltzTraP2 26.3.1", "known_error": "In our tests on 28 metals, its plasma frequencies missed the measured ones by 13% in the median and were mostly too high, most of all in the magnets Fe and FeSn, at 1.7 and 2.6 times the measured."}, "notes": ["BoltzTraP2 interpolated the bands from 7038 irreducible k-points. The sums over the Fermi surface are at 300 K, without spin–orbit coupling. The plasma frequency is Drude's, unscreened. All electrons are taken to have one mean free path λ, which isn't calculated. Correlations that make electrons heavier are left out."], "structure": {"cell": {"a": 2.881, "c": 14.835}, "sites": [["Ni", "1a", 0, 0, 0], ["Ni", "2g", 0, 0, 0.1928], ["Ni", "2g", 0, 0, 0.3808], ["Au", "1d", 0.5, 0.5, 0.5], ["Ga", "2h", 0.5, 0.5, 0.0968], ["Ga", "2h", 0.5, 0.5, 0.2919]], "relaxed_in": "r²SCAN", "starting_structure": "a calculated one from the Alexandria database"}, "values": {"plasma_frequency_eV": 6.15, "rms_fermi_velocity_1e5_m_per_s": 6.32, "resistivity_times_mean_free_path_1e-16_ohm_m2": 8.46, "lowest_plasma_frequency_eV": 5.7, "highest_plasma_frequency_eV": 6.37, "resistivity_times_mean_free_path_along_best_axis_1e-16_ohm_m2": 7.78, "resistivity_times_mean_free_path_along_worst_axis_1e-16_ohm_m2": 10.2}, "ground_state": {"method": "r²SCAN", "program": "dft", "energy_above_hull_meV_per_atom": 54, "magnetic_order": "none"}, "notes_on_the_results": {"notes": ["The plasma frequency is 6.37 eV in the ab plane and 5.70 along c, with a root mean square of 6.15. On their own k-mesh, these sums have 0.45 states per eV and atom at the Fermi level.", "The resistivity times λ is 7.78 × 10⁻¹⁶ Ω m² in the ab plane and 10.2 along c, with a harmonic mean of 8.46."]}, "run_times": {"this_property": ["r²SCAN single point with band energies (10 atoms, 392 k-points, bands at 77 k-points): 32 s on 4 vCPUs (Intel Xeon).", "r²SCAN single point with band energies, 17 runs (10 atoms, 392 k-points): from 9 s (bands at 162 k-points) to 84 s (bands at 1,020 k-points) on 16 vCPUs, summing to 5.6 min.", "BoltzTraP2, band interpolation and Boltzmann transport, 5 runs (10 atoms, 8 bands): from 8 s (162 irreducible k-points) to 56 s (2,700 irreducible k-points) on 4 vCPUs (Intel Xeon), summing to 98 s.", "BoltzTraP2, band interpolation and Boltzmann transport (10 atoms, 8 bands, 7,038 irreducible k-points): 3.9 min on 32 vCPUs (AMD EPYC).", "Together these used 3.7 vCPU-hours."]}}